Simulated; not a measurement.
{"formula": "Na3ThTi2Te6", "space_group": "C2/m", "property": "refractive index and optical absorption", "method": {"name": "r²SCAN+rVV10 by independent particles, moved to HSE06's gap, without excitons, local fields, phonons or spin–orbit coupling", "program": "dft", "known_error": "We have no test on magnets, and in our tests on 54 other crystals with direct gaps over 1.2 eV, it missed the refractive index measured below the gap by 3% on average."}, "notes": ["HSE06 can hold up moments and open a false gap in a compound that is really a metal, as many with one d electron or a mixed valence are.", "The onsets share the error of HSE06's gap. In our tests on 44 magnetic insulators of 3d metals, HSE06 missed the measured gap, mostly an edge of absorption, by 0.7 eV on average, and was usually too wide.", "Coordinates of k are in the reciprocal axes of the conventional cell.", "The remaining notes are on the crystal's structure and ground state.", "r²SCAN+rVV10 can choose the wrong magnetic order, or give one to a crystal that really has none."], "caution": "Some of these results are doubtful; see the notes after them.", "structure": {"cell": {"a": 7.338, "b": 12.754, "c": 7.85, "beta": 108.34}, "sites": [["Na", "2a", 0, 0, 0], ["Na", "4g", 0, 0.3431, 0], ["Th", "2d", 0, 0.5, 0.5], ["Ti", "4h", 0, 0.1723, 0.5], ["Te", "4i", 0.2183, 0, 0.7219], ["Te", "8j", 0.2454, 0.1768, 0.2711]], "relaxed_in": "r²SCAN+rVV10", "starting_structure": "a calculated one from the Alexandria database"}, "values": {"refractive_index_at_long_wavelengths": 3.06, "electronic_permittivity": 9.34, "refractive_index_at_589_nm": 3.05, "refractive_index_at_589_nm_by_polarisation": {"nearly perpendicular to the ab plane": 2.85, "at 31° from a": 2.97, "at 31° from b": 3.32}, "birefringence_at_long_wavelengths": 0.797, "birefringence_at_589_nm": 0.466, "abbe_number": null, "onset_of_direct_absorption_at_1_per_μm_eV": 0.96, "onset_above_band_gap_eV": 0.17, "onset_of_direct_absorption_at_10_per_μm_eV": 1.04, "direct_absorption_at_589_nm_per_μm": 1.7, "efficiency_of_an_ideal_solar_cell_0.5_μm_thick_by_direct_absorption_percent": 21.6}, "ground_state": {"method": "r²SCAN+rVV10", "program": "dft", "energy_above_hull_meV_per_atom": 28, "magnetic_order": "ferromagnetic", "kind_of_order_is_decided_in_this_method": false}, "notes_on_the_results": {"notes": ["Every transition is moved up by 0.59 eV, which makes the least direct gap 0.84 eV, as in HSE06. The band gap in HSE06 is 0.80 eV, and without phonons nothing is absorbed between the two.", "The transition across r²SCAN+rVV10's least direct gap, at the zone-boundary point k = (0.5, 0.5, −0.5), is weak: its Kane energy 2|p|²/m is 0.01 eV, as a mean over polarisations. The first transition at that point whose mean Kane energy is 1 eV or more lies 2.57 eV higher.", "The polarisations' onsets lie close together: their spread, from where one reaches 1 per μm to where all do, is 0.07 eV.", "Up to 8 eV, the mean ε₂, smoothed by 0.1 eV, has peaks of 7.9 at 1.1 eV, 7.9 at 3.2 eV, 9.4 at 4.9 eV and 7.9 at 6.9 eV.", "Light of 589 nm lies above the direct gap, so the index there is the real part of a complex one, which we haven't tested and which can change fast with the wavelength. The mean index rises by 0.4728 from 656 to 486 nm, for an Abbe number of 4.4, which doesn't count, since the crystal absorbs at or near those wavelengths.", "Sunlight (AM1.5G) offers 54.7 mA/cm² above the band gap of 0.80 eV, of which a film 500 nm thick on a mirror, with no reflection at its front, absorbs 46.1. With only the radiative loss of a perfect absorber with that gap, a film's efficiency would be 21.6%. That is as uncertain as the absorption near the edge.", "The shift exceeds the gap that it corrects, so the strength of the absorption near the edge is uncertain. Where that absorption is strong, the index is uncertain too, even at long wavelengths. In a magnet one shift for all transitions is crude, and those within an ion's own shell, which colour many such crystals, are missing. Its magnetic order, with its orbitals, has less symmetry than the given structure, and so adds to any difference between polarisations. Domains, or warmth, would average that part out. If p, d or f levels of Te form a band edge, spin–orbit coupling mixes them, which can brighten a weak or forbidden transition, though not one that parity forbids.", "The remaining notes are on the crystal's structure and ground state.", "The magnetic order is undecided, since the lowest states are too close to rank with confidence.", "The gap depends on the order: in r²SCAN+rVV10 and on the same k-points, another state, with opposed spins and no net moment, has a gap that is 0.18 eV wider.", "A distortion to a lower symmetry strains the crystal by up to 0.4% and shifts atoms by up to 0.10 Å, which is averaged out in the structure that is given.", "Calculated moments can open a gap as narrow as this crystal's in one that is really a metal, as r²SCAN's do in TaSe₂, though a real gap may also be wider."]}, "run_times": {"this_property": ["HSE06 single point with band energies, 3 runs (12 atoms, 3×3×3 k-mesh, spin-polarised): from 82 s to 3.3 min (both of those: bands at 9 k-points) on 16 vCPUs (Intel Xeon), summing to 7.0 min.", "PBEsol+U single point, 2 runs (12 atoms, 8 k-points, spin-polarised): 15 to 19 s each on 4 vCPUs (Intel Xeon).", "PBEsol+U search for the lowest filling of the orbitals (12 atoms, 8 k-points, spin-polarised, light settings): 5.8 min on 4 vCPUs (Intel Xeon).", "r²SCAN+rVV10 single point with independent-particle optics (12 atoms, 120 k-points, 60-point k-mesh for the optics, 165 bands, k·p interpolation between the k-points, spin-polarised): 1.9 min on 16 vCPUs (Intel Xeon).", "r²SCAN+rVV10 single point with independent-particle optics (12 atoms, 120 k-points, 1 k-point for the optics, 38 empty bands, spin-polarised): 3.8 min on 16 vCPUs (Intel Xeon).", "Together these used 3.8 vCPU-hours."]}}